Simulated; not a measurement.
{"formula": "MnPdTe3", "space_group": "Pm", "property": "magnetic ground state among collinear orders", "method": {"name": "r²SCAN+rVV10", "program": "dft", "known_error": "On metals of V to Ni other than oxides and halides in our tests, it told rightly whether a magnet has a net moment or is an antiferromagnet in 82 of 96, made strong magnets' net moments 14% too large on average, and gave moments to 13 of 22 that have no magnetic order. Its competing phases and elements may have used any of our builds. Put on one zero, their energies agreed within 0.13 meV per atom in nine of ten, but about one magnetic run in fifty ended in another state."}, "notes": ["The moments are spins alone, and a site's is that within a sphere whose radius is about 0.4 of its atom's shortest bond.", "A label such as Te1 counts that element's sites, in the structure's order.", "The values with spin–orbit coupling rest on a further run, with no atom moved and the spins started along c. All the others leave it out.", "The polarisation is averaged over about 0.1 eV.", "Moments that are too large can reverse the polarisation's sign, as they do in iron.", "In our tests, without rVV10, r²SCAN made most magnetic metals' net moments too large, a few by over half. A weak moment can be several times too large, and even a large one may not be real."], "caution": "Some of these results are doubtful; see the notes after them.", "structure": {"cell": {"a": 5.535, "b": 3.946, "c": 6.31, "beta": 112.13}, "sites": [["Mn", "1a", 0, 0, 0], ["Pd", "1b", 0.4175, 0.5, 0.2954], ["Te", "1a", 0.21, 0, 0.4521], ["Te", "1a", 0.5186, 0, 0.0552], ["Te", "1b", 0.8617, 0.5, 0.6878]], "relaxed_in": "r²SCAN+rVV10", "starting_structure": "a calculated one from the Alexandria database"}, "values": {"magnetic_order": "ferromagnetic", "kind_of_order_is_decided_in_this_method": true, "net_moment_μB_per_formula_unit": 3.36, "magnetisation_T": 0.31, "site_moments_μB": {"Mn": 3.86, "Pd": -0.1, "Te1": -0.1, "Te2": -0.08, "Te3": -0.19}, "spin_polarisation_at_fermi_level_percent": 33, "with_spin_orbit": {"sizes_of_spin_moments_μB": {"Mn": 3.87, "Te": {"from": 0.07, "to": 0.18}}, "net_spin_moment_μB_per_formula_unit": 3.4}, "without_it_on_the_same_k_points": {"sizes_of_spin_moments_μB": {"Mn": 3.85, "Te": {"from": 0.08, "to": 0.19}}, "net_spin_moment_μB_per_formula_unit": 3.32}, "list_of_orders": [{"order": "parallel spins", "energy_meV_per_magnetic_atom": 0}, {"order": "spins opposed in all of the Mn–Mn pairs at 3.95 Å, none at 5.54 Å and all at 6.31 Å", "energy_meV_per_magnetic_atom": 42}, {"order": "spins opposed in half of the Mn–Mn pairs at 3.95 Å, none at 5.54 Å and none at 6.31 Å", "energy_meV_per_magnetic_atom": 45}, {"order": "spins opposed in all of the Mn–Mn pairs at 3.95 Å, none at 5.54 Å and none at 6.31 Å", "energy_meV_per_magnetic_atom": 77}, {"order": "spins opposed in none of the Mn–Mn pairs at 3.95 Å, all at 5.54 Å and all at 6.31 Å", "energy_meV_per_magnetic_atom": 131}]}, "ground_state": {"method": "r²SCAN+rVV10", "program": "dft", "energy_above_hull_meV_per_atom": 144}, "notes_on_the_results": {"notes": ["By their coarse meshes of k-points, the list's energies can be several meV off.", "The pairs that Te bridges at over 140° are Mn–Te–Mn at 5.54 Å (167°).", "This is the lowest state found from nine collinear starts. The list's distances and energies, per Mn, are from rougher runs with fewer k-points, on the structure relaxed from parallel spins. With the two compared states relaxed and with the full k-points, the best other state lies 22 meV per Mn higher. The list leaves out further states, from +120 up.", "The best other state, which lay at +42 meV per Mn in the rougher runs, has relaxed into a structure that differs from the ground state's by a strain of up to 2.9% and shifts of up to 0.06 Å. A start with parallel spins that is relaxed from there reaches no clearly lower form."]}}